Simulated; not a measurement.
{"formula": "NaDySiO4", "space_group": "Pnma", "property": "relaxed structure and formation energy", "method": {"name": "r²SCAN", "program": "our DFT code", "known_error": "On compounds of trivalent lanthanides with 4f in the core in our tests, it missed measured volumes by 1.5% and five formation enthalpies by 0.1 eV per atom on average. Its competing phases and elements may have used any of our builds. Put on one zero, their energies agreed within 0.13 meV per atom in nine of ten, but about one magnetic run in fifty ended in another state."}, "notes": ["A learned potential took the relaxation's first steps, and DFT finished it. No distortion of lower symmetry was looked for, except any that an order of spins or orbitals brings, so the crystal may be unstable against one.", "The hull is built from a list of measured and predicted phases of these elements, in the same method. Most of those were relaxed by a learned potential and then loosely by DFT, which in a few left the potential's cell as it was.", "A label such as O1 counts that element's sites, in the structure's order.", "The formation energy is relative to bcc Na, hcp Dy (taken without spin, though weak 5d moments would lower that metal by about 20 meV per atom in r²SCAN with 4f frozen), diamond Si and O₂ molecules.", "Dy is calculated as trivalent, with its 4f electrons held in the core, so their moment and levels are left out. Its PAW file is pslibrary's, regenerated with an added f projector that was set by agreement with VASP.", "Holding 4f in the core leaves false steps in formation energy from one lanthanide to the next. In our tests against measurement, and relative to La₂O₃, the sesquioxides in plain r²SCAN are bound too weakly by 0.4 eV for each Pr, 0.25 for Nd and 0.1 for Sm, and too strongly by up to 0.1 for Tb to Er and 0.2 for Tm. Gd's and Lu's, with 4f in the valence, are 0.15 and 0.2 too weak on that scale. The steps are smaller in alloys. The energy above the hull mostly cancels these steps. A frozen 4f shell overstates the lanthanides' contraction. In our r²SCAN tests against measured cells, insulators' volumes were typically 2% too large with Pr or Nd and 1 to 2% too small with Dy to Tm, against 0.5% too large with Y, La or Lu.", "The gap in r²SCAN is usually too narrow, but the 4f levels that are left out, above all Pr's and Tb's, can really lie inside a wide gap, and make the real one narrower still."], "values": {"formation_energy_eV_per_atom": -3.23, "energy_above_hull_meV_per_atom": 0, "band_gap_eV": 4.92, "gap_is_direct": false, "least_direct_gap_eV": 5.09, "density_g_per_cm3": 5.03, "volume_Å3_per_atom": 13.08, "magnetic_order_without_4f_moments": "none", "dimensions_of_bonding": 3, "is_polar": false, "nearest_neighbours_Å": {"Si–O": 1.61, "Dy–O": 2.21, "Na–O": 2.37}, "neighbours": {"Na": "6 O (2 at 2.37, 2 at 2.40 and 2 at 2.46 Å)", "Dy": "6 O at 2.21 to 2.33 Å", "Si": "4 O (1 at 1.61, 1 at 1.62 and 2 at 1.66 Å) [SiO₄ tetrahedron, angles 100 to 115°]", "O1": "1 Si at 1.62 Å, 1 Dy at 2.21 Å and 2 Na at 2.37 Å", "O2": "1 Si at 1.61 Å, 1 Dy at 2.27 Å and 2 Na at 2.40 Å", "O3": "1 Si at 1.66 Å, 2 Dy at 2.26 and 2.33 Å and 1 Na at 2.46 Å"}, "shortest_distances_of_other_pairs_Å": {"Na–Si": 2.97, "Dy–Si": 3.02, "Na–Na": 3.2, "Na–Dy": 3.51, "Si–Si": 3.95}, "lowest_mixture_of_other_formulas": [{"formula": "Dy2SiO5", "space_group": "C2/c", "share_of_atoms": 0.571, "formation_energy_eV_per_atom": -3.683, "structure_is_from": "the Materials Project"}, {"formula": "Na2SiO3", "space_group": "Cmc2_1", "share_of_atoms": 0.429, "formation_energy_eV_per_atom": -2.555, "structure_is_from": "the Materials Project"}], "energy_above_that_mixture_meV_per_atom": -31}, "structure": {"cell": {"a": 11.159, "b": 6.404, "c": 5.125}, "sites": [["Na", "4a", 0, 0, 0], ["Dy", "4c", 0.2197, 0.25, 0.4997], ["Si", "4c", 0.4007, 0.25, 0.0628], ["O", "4c", 0.0375, 0.25, 0.3305], ["O", "4c", 0.3876, 0.25, 0.7498], ["O", "8d", 0.1709, 0.5519, 0.7024]], "relaxed_in": "r²SCAN", "before_relaxation": {"source": "a guess, made by putting other elements into another crystal's structure, and relaxing or resizing it with learned potentials", "space_group": "Pnma", "cell": {"a": 11.15, "b": 6.422, "c": 5.125}, "sites": [["Na", "4a", 0, 0, 0], ["Dy", "4c", 0.2199, 0.25, 0.4985], ["Si", "4c", 0.3997, 0.25, 0.0612], ["O", "4c", 0.0371, 0.25, 0.3344], ["O", "4c", 0.3859, 0.25, 0.7489], ["O", "8d", 0.1721, 0.5523, 0.7004]]}}, "notes_on_the_results": {"notes": ["Through its 6 O, Na shares edges with 2 Na, 2 Dy and 2 Si, and corners with 4 Dy and 2 Si. Through its 6 O, Dy shares edges with 2 Na and 1 Si, and corners with 4 Na, 4 Dy (Dy–O–Dy 130°) and 4 Si. Through its 4 O, Si shares edges with 2 Na and 1 Dy, and corners with 2 Na and 4 Dy.", "Learned potentials relaxed some other structures of this formula and put them higher, and DFT didn't calculate them, so one may still be lower. The nearest is in space group I4/m, and is estimated to lie about 30 meV per atom higher.", "The relaxed crystal is itself among the listed phases, one built by analogy with a form of NaYSiO₄.", "No moments survive from a start with parallel spins.", "The band gap is indirect, from the zone-boundary point k = (0.5, 0, 0.5) to Γ. The least direct gap lies at Γ. Here k is in the reciprocal axes of the conventional cell."]}, "run_times": {"relaxation_and_ground_state": ["The learned potential PET-OMat, first guess at the structure, which DFT may not use (28 atoms): 7 s on 4 vCPUs (AMD EPYC).", "Our DFT code, r²SCAN single point (28 atoms, 24 k-points, spin-polarised): 45 s on 4 vCPUs (Intel Xeon).", "Our DFT code, r²SCAN single point (28 atoms, 108 k-points): 11 s on 16 vCPUs (Intel Xeon).", "Our DFT code, r²SCAN relaxation (28 atoms, 24 k-points, 5 steps): 15 s on 16 vCPUs (Intel Xeon).", "Our DFT code, r²SCAN single point with band energies (28 atoms, 24 k-points, bands at 55 k-points): 17 s on 16 vCPUs (Intel Xeon).", "Our DFT code, r²SCAN single point with band energies (28 atoms, 24 k-points, bands at 15 k-points): 38 s on 4 vCPUs (Intel Xeon).", "Together these used 17 vCPU-minutes."]}}